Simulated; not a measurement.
{"formula": "CeCr4Al8", "space_group": "I4/mmm", "property": "magnetic ground state among collinear orders", "method": {"name": "r²SCAN", "program": "dft", "known_error": "On compounds of Ce, Yb and the actinides in our tests, it told rightly whether a magnet has a net moment or is an antiferromagnet in 29 of 41, and gave moments to 30 of 43 that have no magnetic order."}, "notes": ["The moments are spins alone, and a site's is that within a sphere whose radius is about 0.4 of its atom's shortest bond.", "r²SCAN leaves the 4f electron of trivalent Ce at the Fermi level, which can make an insulator a metal. A partly filled 4f shell has several states in r²SCAN, and a calculation can end in one that is up to 0.1 eV per atom above the lowest. r²SCAN puts the magnetic metals Cr, Fe and Co too low in energy beside many of their compounds, so one that has been made can seem unstable, most of all where that element is among its competing phases.", "r²SCAN can give a metal moments that are too large, or that the real one lacks, and can choose the wrong order.", "The moment on Ce is the spin alone, without the orbital moment, which opposes the spin and is usually larger."], "caution": "Some of these results are doubtful; see the notes after them.", "structure": {"cell": {"a": 9.099, "c": 5.206}, "sites": [["Ce", "2a", 0, 0, 0], ["Cr", "8f", 0.25, 0.25, 0.25], ["Al", "8i", 0.3508, 0, 0], ["Al", "8j", 0.2739, 0.5, 0]], "relaxed_in": "r²SCAN", "starting_structure": "a calculated one from the Materials Project"}, "values": {"magnetic_order": "antiferromagnetic", "kind_of_order_is_decided_in_this_method": true, "net_moment_μB_per_formula_unit": 0.0, "site_moments_μB": {"Ce": [0.91, -0.91], "Cr": [2.95, -2.95]}, "list_of_orders": [{"order": "the ground state's order (spins opposed in all of the Cr–Cr pairs at 2.60 Å, none at 4.55 Å and half of the Ce–Cr pairs at 3.47 Å)", "energy_meV_per_magnetic_atom": -373}, {"order": "spins opposed in all of the Cr–Cr pairs at 2.60 Å, half at 4.55 Å and half of the Ce–Cr pairs at 3.47 Å", "energy_meV_per_magnetic_atom": -242}, {"order": "spins opposed in all of the Cr–Cr pairs at 2.60 Å, all at 4.55 Å and half of the Ce–Cr pairs at 3.47 Å", "energy_meV_per_magnetic_atom": -150}, {"order": "Ce opposed to Cr (spins opposed in none of the Cr–Cr pairs at 2.60 Å, none at 4.55 Å and all of the Ce–Cr pairs at 3.47 Å)", "energy_meV_per_magnetic_atom": 0}]}, "ground_state": {"method": "r²SCAN", "program": "dft", "energy_above_hull_meV_per_atom": 5}, "notes_on_the_results": {"notes": ["By their coarse meshes of k-points, the list's energies can be several meV off.", "Cr spins are opposed in all of the Cr–Cr pairs at 2.60 Å. Ce spins are parallel out to 5.21 Å, and opposed in all of the Ce–Ce pairs at 6.94 Å and in none at 9.10 Å. The spins form (001) layers 1.3 Å apart, two up and two down.", "This is the lowest state found from 24 collinear starts. The list's distances and energies, per Ce or Cr atom, are from rougher runs with fewer k-points, on one structure close to the final one. With the two compared states relaxed and with the full k-points, this state lies 363 meV per Ce or Cr atom below parallel spins. The list leaves out further states, from +31 up.", "In its magnetic order, a distortion shifts atoms by up to 0.03 Å, which is averaged out in the structure that is given.", "In the relaxed state with parallel spins, an ion's moment is under half of its size here, so that difference isn't a coupling of the spins."]}}